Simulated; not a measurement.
{"series": "The cleavage of rock-salt HfN", "what_changes": "the plane", "about": "These values are gathered from the members' own records, and the series may have further members that aren't given here. A pair of members is compared in the methods that have both. The methods disagree on it if two put it in opposite orders, each by more than any stated margin, and it's otherwise too close to tell if one is within that margin. Signs are counted likewise. A percentage is null where the mean size is within the margin. Agreement between methods doesn't show that they're right.", "quantities": [{"quantity": "the lowest relaxed work of separation, in J/m²", "methods_and_checks": ["The work of separation is the energy to part the crystal at a cut, per unit area, and so is the sum of the two new faces' energies. The rigid one moves the two sides apart with no atom relaxed, and the traction is its slope with the opening. r²SCAN relaxed a member in VASP 6.6.1 (a patched build), and any other functional is a single point on its structures, strained to its own lattice but for HSE06 and r²SCAN+rVV10. The main method missed its check against published measurements, most of them taken from abstracts or at second hand: Griffith's toughness was off by 64% (1.3 MPa√m) at the median of 12 measured planes of metallic crystals, and too low in 9, as plastic flow adds to the real one, and the order was right in 60% of the pairs whose measurements differ by over 30%. The plane of lowest toughness was one that is seen to cleave most readily in 36 of 47 crystals."], "members": [{"member": "(1 1 1)", "note": "From either of two starts, a single point for PBEsol's value kept under half the moments of the state that it repeats, so it may be another magnetic state's. From either of two starts, a single point for RPBE's value kept under half the moments of the state that it repeats, so it may be another magnetic state's. r²SCAN gave the host's atoms at the faces moments of up to 0.35 μB, though the crystal isn't a magnet. It tends to overstate metals' magnetism.", "r2SCAN": 5.06, "PBEsol": 5.68, "RPBE": 4.11, "r2SCAN+rVV10": 5.74}, {"member": "(1 0 0)", "r2SCAN": 3.38, "PBEsol": 3.45, "RPBE": 2.56, "r2SCAN+rVV10": 4.01}, {"member": "(1 1 0)", "note": "r²SCAN gave the host's atoms at the faces moments of up to 0.52 μB, though the crystal isn't a magnet. It tends to overstate metals' magnetism.", "r2SCAN": 4.63, "PBEsol": 4.92, "RPBE": 3.69, "r2SCAN+rVV10": 5.31}], "agreement": {"margin": 0.03, "all methods": {"on_each_member's_sign": {"agree": 3, "disagree": 0}, "on_each_pair's_order": {"agree": 3, "disagree": 0}}, "PBEsol against r2SCAN": {"on_each_member's_sign": {"agree": 3, "disagree": 0}, "on_each_pair's_order": {"agree": 3, "disagree": 0}, "mean_difference": 0.327, "mean_absolute_difference_as_percent_of_the_mean_size": 7.5, "mean_absolute_difference_in_changes_between_members_as_percent_of_their_mean_size": 32.7}, "RPBE against r2SCAN": {"on_each_member's_sign": {"agree": 3, "disagree": 0}, "on_each_pair's_order": {"agree": 3, "disagree": 0}, "mean_difference": -0.903, "mean_absolute_difference_as_percent_of_the_mean_size": 20.7, "mean_absolute_difference_in_changes_between_members_as_percent_of_their_mean_size": 7.7}, "r2SCAN+rVV10 against r2SCAN": {"on_each_member's_sign": {"agree": 3, "disagree": 0}, "on_each_pair's_order": {"agree": 3, "disagree": 0}, "mean_difference": 0.663, "mean_absolute_difference_as_percent_of_the_mean_size": 15.2, "mean_absolute_difference_in_changes_between_members_as_percent_of_their_mean_size": 3.0}}}, {"quantity": "the rigid work of separation, in J/m²", "methods_and_checks": ["The work of separation is the energy to part the crystal at a cut, per unit area, and so is the sum of the two new faces' energies. The rigid one moves the two sides apart with no atom relaxed, and the traction is its slope with the opening. r²SCAN relaxed a member in VASP 6.6.1 (a patched build), and any other functional is a single point on its structures, strained to its own lattice but for HSE06 and r²SCAN+rVV10. The main method missed its check against published measurements, most of them taken from abstracts or at second hand: Griffith's toughness was off by 64% (1.3 MPa√m) at the median of 12 measured planes of metallic crystals, and too low in 9, as plastic flow adds to the real one, and the order was right in 60% of the pairs whose measurements differ by over 30%. The plane of lowest toughness was one that is seen to cleave most readily in 36 of 47 crystals."], "members": [{"member": "(1 1 1)", "note": "From either of two starts, a single point for PBEsol's value kept under half the moments of the state that it repeats, so it may be another magnetic state's. From either of two starts, a single point for RPBE's value kept under half the moments of the state that it repeats, so it may be another magnetic state's. r²SCAN gave the host's atoms at the faces moments of up to 0.35 μB, though the crystal isn't a magnet. It tends to overstate metals' magnetism.", "r2SCAN": 9.35, "PBEsol": 9.55, "RPBE": 7.95, "r2SCAN+rVV10": 9.99}, {"member": "(1 0 0)", "r2SCAN": 3.86, "PBEsol": 3.93, "RPBE": 3.04, "r2SCAN+rVV10": 4.46}, {"member": "(1 1 0)", "note": "r²SCAN gave the host's atoms at the faces moments of up to 0.52 μB, though the crystal isn't a magnet. It tends to overstate metals' magnetism.", "r2SCAN": 6.0, "PBEsol": 6.34, "RPBE": 5.06, "r2SCAN+rVV10": 6.64}], "agreement": {"margin": 0.03, "all methods": {"on_each_member's_sign": {"agree": 3, "disagree": 0}, "on_each_pair's_order": {"agree": 3, "disagree": 0}}, "PBEsol against r2SCAN": {"on_each_member's_sign": {"agree": 3, "disagree": 0}, "on_each_pair's_order": {"agree": 3, "disagree": 0}, "mean_difference": 0.203, "mean_absolute_difference_as_percent_of_the_mean_size": 3.2, "mean_absolute_difference_in_changes_between_members_as_percent_of_their_mean_size": 4.9}, "RPBE against r2SCAN": {"on_each_member's_sign": {"agree": 3, "disagree": 0}, "on_each_pair's_order": {"agree": 3, "disagree": 0}, "mean_difference": -1.05, "mean_absolute_difference_as_percent_of_the_mean_size": 16.4, "mean_absolute_difference_in_changes_between_members_as_percent_of_their_mean_size": 10.6}, "r2SCAN+rVV10 against r2SCAN": {"on_each_member's_sign": {"agree": 3, "disagree": 0}, "on_each_pair's_order": {"agree": 3, "disagree": 0}, "mean_difference": 0.627, "mean_absolute_difference_as_percent_of_the_mean_size": 9.8, "mean_absolute_difference_in_changes_between_members_as_percent_of_their_mean_size": 0.7}}}, {"quantity": "the peak of the rigid traction, in GPa", "methods_and_checks": ["The work of separation is the energy to part the crystal at a cut, per unit area, and so is the sum of the two new faces' energies. The rigid one moves the two sides apart with no atom relaxed, and the traction is its slope with the opening. r²SCAN relaxed a member in VASP 6.6.1 (a patched build), and any other functional is a single point on its structures, strained to its own lattice but for HSE06 and r²SCAN+rVV10. The main method missed its check against published measurements, most of them taken from abstracts or at second hand: Griffith's toughness was off by 64% (1.3 MPa√m) at the median of 12 measured planes of metallic crystals, and too low in 9, as plastic flow adds to the real one, and the order was right in 60% of the pairs whose measurements differ by over 30%. The plane of lowest toughness was one that is seen to cleave most readily in 36 of 47 crystals."], "members": [{"member": "(1 1 1)", "note": "From either of two starts, a single point for PBEsol's value kept under half the moments of the state that it repeats, so it may be another magnetic state's. From either of two starts, a single point for RPBE's value kept under half the moments of the state that it repeats, so it may be another magnetic state's. r²SCAN gave the host's atoms at the faces moments of up to 0.35 μB, though the crystal isn't a magnet. It tends to overstate metals' magnetism.", "r2SCAN": 56.5, "PBEsol": 58.0, "RPBE": 48.9, "r2SCAN+rVV10": 58.3}, {"member": "(1 0 0)", "r2SCAN": 33.0, "PBEsol": 34.0, "RPBE": 27.9, "r2SCAN+rVV10": 34.9}, {"member": "(1 1 0)", "note": "r²SCAN gave the host's atoms at the faces moments of up to 0.52 μB, though the crystal isn't a magnet. It tends to overstate metals' magnetism.", "r2SCAN": 43.9, "PBEsol": 44.7, "RPBE": 37.5, "r2SCAN+rVV10": 45.7}], "agreement": {"margin": 0.3, "all methods": {"on_each_member's_sign": {"agree": 3, "disagree": 0}, "on_each_pair's_order": {"agree": 3, "disagree": 0}}, "PBEsol against r2SCAN": {"on_each_member's_sign": {"agree": 3, "disagree": 0}, "on_each_pair's_order": {"agree": 3, "disagree": 0}, "mean_difference": 1.1, "mean_absolute_difference_as_percent_of_the_mean_size": 2.5, "mean_absolute_difference_in_changes_between_members_as_percent_of_their_mean_size": 3.0}, "RPBE against r2SCAN": {"on_each_member's_sign": {"agree": 3, "disagree": 0}, "on_each_pair's_order": {"agree": 3, "disagree": 0}, "mean_difference": -6.37, "mean_absolute_difference_as_percent_of_the_mean_size": 14.3, "mean_absolute_difference_in_changes_between_members_as_percent_of_their_mean_size": 10.6}, "r2SCAN+rVV10 against r2SCAN": {"on_each_member's_sign": {"agree": 3, "disagree": 0}, "on_each_pair's_order": {"agree": 3, "disagree": 0}, "mean_difference": 1.83, "mean_absolute_difference_as_percent_of_the_mean_size": 4.1, "mean_absolute_difference_in_changes_between_members_as_percent_of_their_mean_size": 0.4}}}, {"quantity": "Griffith's toughness at its least, in MPa√m", "methods_and_checks": ["The work of separation is the energy to part the crystal at a cut, per unit area, and so is the sum of the two new faces' energies. The rigid one moves the two sides apart with no atom relaxed, and the traction is its slope with the opening. r²SCAN relaxed a member in VASP 6.6.1 (a patched build), and any other functional is a single point on its structures, strained to its own lattice but for HSE06 and r²SCAN+rVV10. The main method missed its check against published measurements, most of them taken from abstracts or at second hand: Griffith's toughness was off by 64% (1.3 MPa√m) at the median of 12 measured planes of metallic crystals, and too low in 9, as plastic flow adds to the real one, and the order was right in 60% of the pairs whose measurements differ by over 30%. The plane of lowest toughness was one that is seen to cleave most readily in 36 of 47 crystals."], "members": [{"member": "(1 1 1)", "note": "From either of two starts, a single point for PBEsol's value kept under half the moments of the state that it repeats, so it may be another magnetic state's. From either of two starts, a single point for RPBE's value kept under half the moments of the state that it repeats, so it may be another magnetic state's. r²SCAN gave the host's atoms at the faces moments of up to 0.35 μB, though the crystal isn't a magnet. It tends to overstate metals' magnetism.", "r2SCAN": 1.5}, {"member": "(1 0 0)", "r2SCAN": 1.28}, {"member": "(1 1 0)", "note": "r²SCAN gave the host's atoms at the faces moments of up to 0.52 μB, though the crystal isn't a magnet. It tends to overstate metals' magnetism.", "r2SCAN": 1.42}]}]}